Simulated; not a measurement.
{"formula": "MnPd5Sn", "space_group": "P4/mmm", "property": "orbital make-up of the electronic states", "method": {"name": "r²SCAN, with Löwdin's projections of the states", "program": "our DFT code", "known_error": "In our tests on 61 crystals, our DFT code and VASP agreed within 0.05 eV on a centre and 1 point on a share nine times in ten, but another choice of orbitals often changes a share by 10 to 60% of itself, and typically moves a centre by 0.1 eV, or by 0.3 for an early metal's d and 0.7 for a metal's p."}, "notes": ["Our DFT code projects the states on free atoms' orbitals, made orthogonal by Löwdin's method, and our own script averages over energy, so counts and shares are approximate.", "A shell's centre is the mean energy of the middle 80% of its filled states, over all its element's atoms, and its marks are the means around their 10% and 90% points. Its count includes its share of the bonds, so a formally empty shell has one too.", "Energies are from the Fermi level, and states are counted down to −12 eV, or −17 for Sn 5s and Sn 5p. A shell may have gaps between its marks, so its centre is a mean and needn't be a level. Weight in a distant band can pull a mark far out, and the centre too.", "Densities of states are of both spins, and are converged to about 5%, except beside narrow peaks and in dips. Those at the Fermi level are averaged over about 0.1 eV, so beside a steep edge they take in its tail.", "The rest of the states lies in shells that aren't named, such as most elements' outer s, or in no orbital, as between the atoms. Most metals' empty p shells aren't projected on, so their neighbours' counts and shares take in part of that weight.", "These states are calculated without spin–orbit coupling, which would split Sn 5p.", "The remaining notes are on the crystal's structure and ground state.", "r²SCAN can give a metal moments that are too large, or that the real one lacks, and can choose the wrong order."], "structure": {"cell": {"a": 3.959, "c": 7.437}, "sites": [["Mn", "1a", 0, 0, 0], ["Pd", "1c", 0.5, 0.5, 0], ["Pd", "4i", 0, 0.5, 0.2595], ["Sn", "1d", 0.5, 0.5, 0.5]], "relaxed_in": "r²SCAN", "starting_structure": "a calculated one from the Alexandria database"}, "values": {"filled_shells": {"Mn 3d": {"electrons_per_atom": 5.4, "centre_eV": -2.91, "lower_mark_eV": -4.5, "upper_mark_eV": -1.0}, "Pd 4d": {"electrons_per_atom": 9.4, "centre_eV": -2.63, "lower_mark_eV": -4.5, "upper_mark_eV": -0.9}, "Sn 5s": {"electrons_per_atom": 1.4, "centre_eV": -7.78, "lower_mark_eV": -9.0, "upper_mark_eV": -2.3}, "Sn 5p": {"electrons_per_atom": 2.5, "centre_eV": -3.35, "lower_mark_eV": -5.3, "upper_mark_eV": -0.6}}, "states_at_the_fermi_level_per_eV_per_atom": 0.41, "mean_states_per_eV_per_atom_in_ranges_from_the_fermi_level": {"−1.5 to 0 eV": 1.24, "−0.3 to 0 eV": 0.56, "0 to 0.3 eV": 0.34, "0 to 1.5 eV": 0.25}, "shares_at_the_fermi_level_percent": {"Pd 4d": 54, "Sn 5p": 13, "Mn 3d": 8, "Sn 5s": 3, "the rest": 23}, "states_at_the_fermi_level_per_eV_per_atom_of_its_element": {"Mn 3d": 0.22, "Pd 4d": 0.31, "Sn 5s": 0.081, "Sn 5p": 0.39}}, "ground_state": {"method": "r²SCAN", "program": "our DFT code", "energy_above_hull_meV_per_atom": 78, "magnetic_order": "ferromagnetic"}, "notes_on_the_results": {"notes": ["Within 1.5 eV of the Fermi level the density of states, per eV and atom and averaged over about 0.1 eV, is highest (2.21) at the lower end of that range. Within 1.5 eV of the Fermi level it is lowest (0.18) at +0.85 eV."]}, "run_times": {"this_property": ["Our DFT code, r²SCAN single point with density of states (7 atoms, 405 k-points, 2,601-point k-mesh for the density of states, spin-polarised): 52 s on 16 vCPUs (Intel Xeon)."]}}